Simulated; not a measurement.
{"formula": "LiSrGe2", "space_group": "Pnma", "property": "plasma frequency and Fermi velocity", "method": {"name": "r²SCAN", "program": "The DFT code and BoltzTraP2 26.3.1", "known_error": "In our tests on 28 metals, its plasma frequencies missed the measured ones by 13% in the median and were mostly too high, most of all in the magnets Fe and FeSn, at 1.7 and 2.6 times the measured."}, "notes": ["BoltzTraP2 interpolated the bands from 273 irreducible k-points. The sums over the Fermi surface are at 300 K, without spin–orbit coupling. The plasma frequency is Drude's, unscreened. All electrons are taken to have one mean free path λ, which isn't calculated. Correlations that make electrons heavier are left out."], "values": {"plasma_frequency_eV": 3.14, "rms_fermi_velocity_1e5_m_per_s": 5.73, "resistivity_times_mean_free_path_1e-16_ohm_m2": 31.9, "lowest_plasma_frequency_eV": 1.36, "highest_plasma_frequency_eV": 3.98, "resistivity_times_mean_free_path_along_best_axis_1e-16_ohm_m2": 22.0, "resistivity_times_mean_free_path_along_worst_axis_1e-16_ohm_m2": 117}, "structure": {"cell": {"a": 7.159, "b": 4.471, "c": 11.57}, "sites": [["Li", "4c", 0.1237, 0.25, 0.0607], ["Sr", "4c", 0.1368, 0.25, 0.356], ["Ge", "4c", 0.0362, 0.25, 0.8386], ["Ge", "4c", 0.1926, 0.25, 0.6453]], "relaxed_in": "r²SCAN", "starting_structure": "a calculated one from the Materials Project"}, "ground_state": {"method": "r²SCAN", "program": "dft", "energy_above_hull_meV_per_atom": 0, "magnetic_order": "none"}, "notes_on_the_results": {"notes": ["The plasma frequency is 3.98 eV along b, 3.45 along a and 1.36 along c, with a root mean square of 3.14. On their own k-mesh, these sums have 0.27 states per eV and atom at the Fermi level.", "The resistivity times λ is 22.0 × 10⁻¹⁶ Ω m² along b, 25.1 along a and 117 along c, with a harmonic mean of 31.9."]}, "run_times": {"this_property": ["r²SCAN single point with band energies, 5 runs (16 atoms, 120 k-points): from 15 s (bands at 48 k-points) to 27 s (bands at 273 k-points) on 16 vCPUs (AMD EPYC), summing to 1.9 min.", "BoltzTraP2, band interpolation and Boltzmann transport, 3 runs (16 atoms): from 3 s (5 bands, 48 irreducible k-points) to 5 s (6 bands, 273 irreducible k-points) on 4 vCPUs (AMD EPYC), summing to 12 s.", "Together these used 32 vCPU-minutes."]}}